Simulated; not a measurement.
{"formula": "Sr14Al8Bi3", "space_group": "R-3", "property": "electric field gradients and quadrupole couplings", "method": {"name": "r²SCAN", "program": "dft", "known_error": "These runs use the DFT code's usual PAW data, as the ground state did."}, "notes": ["Spin–orbit coupling is left out, which can move the gradients at and beside Bi. In our tests it moved some heavy elements' by next to nothing, and Bi's in Bi₂Se₃ by over half."], "caution": "The crystal's structure or ground state is in some doubt; see the notes after the results.", "values": {"sites": {"Sr1": {"Vzz_1e21_V_per_m2": -0.32, "asymmetry": 0.11, "isotope": "87Sr", "quadrupole_coupling_size_MHz": 2.35, "highest_NQR_line_MHz": 0.391}, "Sr2": {"Vzz_1e21_V_per_m2": -2.18, "asymmetry": 0.07, "isotope": "87Sr", "quadrupole_coupling_size_MHz": 16.1, "highest_NQR_line_MHz": 2.68}, "Sr3": {"Vzz_1e21_V_per_m2": -4.1, "asymmetry": 0.01, "isotope": "87Sr", "quadrupole_coupling_size_MHz": 30.3, "highest_NQR_line_MHz": 5.04}, "Sr4": {"Vzz_1e21_V_per_m2": -3.98, "asymmetry": 0.5, "isotope": "87Sr", "quadrupole_coupling_size_MHz": 29.4, "highest_NQR_line_MHz": 4.79}, "Sr5": {"Vzz_1e21_V_per_m2": 4.36, "asymmetry": 0.23, "isotope": "87Sr", "quadrupole_coupling_size_MHz": 32.2, "highest_NQR_line_MHz": 5.34}, "Sr6": {"Vzz_1e21_V_per_m2": -3.81, "asymmetry": 0.07, "isotope": "87Sr", "quadrupole_coupling_size_MHz": 28.1, "highest_NQR_line_MHz": 4.68}, "Sr7": {"Vzz_1e21_V_per_m2": 1.75, "asymmetry": 0.53, "isotope": "87Sr", "quadrupole_coupling_size_MHz": 12.9, "highest_NQR_line_MHz": 2.11}, "Al1": {"Vzz_1e21_V_per_m2": -1.29, "asymmetry": 0.01, "isotope": "27Al", "quadrupole_coupling_size_MHz": 4.57, "highest_NQR_line_MHz": 1.37}, "Al2": {"Vzz_1e21_V_per_m2": -1.2, "asymmetry": 0.15, "isotope": "27Al", "quadrupole_coupling_size_MHz": 4.25, "highest_NQR_line_MHz": 1.27}, "Al3": {"Vzz_1e21_V_per_m2": -1.01, "asymmetry": 0.28, "isotope": "27Al", "quadrupole_coupling_size_MHz": 3.58, "highest_NQR_line_MHz": 1.06}, "Al4": {"Vzz_1e21_V_per_m2": -1.98, "asymmetry": 0.74, "isotope": "27Al", "quadrupole_coupling_size_MHz": 7.01, "highest_NQR_line_MHz": 1.94}, "Bi": {"Vzz_1e21_V_per_m2": -6.33, "asymmetry": 0.58, "Vzz_axis": "at right angles to c", "isotope": "209Bi", "quadrupole_coupling_size_MHz": 64.6, "highest_NQR_line_MHz": 10.5}}}, "structure": {"cell": {"a": 12.092, "c": 41.33}, "sites": [["Sr", "3a", 0, 0, 0], ["Sr", "3b", 0, 0, 0.5], ["Sr", "6c", 0, 0, 0.0945], ["Sr", "18f", 0.0046, 0.3689, 0.7892], ["Sr", "18f", 0.0063, 0.7215, 0.7882], ["Sr", "18f", 0.0218, 0.5084, 0.302], ["Sr", "18f", 0.104, 0.8848, 0.2898], ["Al", "6c", 0, 0, 0.2214], ["Al", "6c", 0, 0, 0.3577], ["Al", "18f", 0.0036, 0.8726, 0.1669], ["Al", "18f", 0.0631, 0.9166, 0.4139], ["Bi", "18f", 0.0559, 0.5306, 0.6159]], "relaxed_in": "r²SCAN", "starting_structure": "a guess, made by putting other elements into another crystal's structure, and relaxing or resizing it with learned potentials"}, "ground_state": {"method": "r²SCAN", "program": "dft", "energy_above_hull_meV_per_atom": 0, "magnetic_order": "ferromagnetic", "kind_of_order_is_decided_in_this_method": false}, "notes_on_the_results": {"notes": ["The gradients are for atoms at rest. Vzz is the tensor's principal value of largest size. A coupling is the size of eQVzz/h, for the isotope's tabulated quadrupole moment Q (Stone, IAEA, INDC(NDS)-0833, 2021, and for Bi arXiv:2503.19488). A site's number counts its element's sites in the structure's order.", "By Löwdin's projections in the DFT code, Bi's p orbital along the axis of Vzz holds 1.33 electrons, and the two across it 1.31 each on average. These counts move charge from anions to cations, so they compare only between sites with like neighbours, and to about 0.03 electron. In our tests an imbalance of under 0.2 electron followed the gradient poorly.", "At Sr1, Sr2, Sr3, Sr4, Sr5, Sr6, Sr7, Al1, Al2, Al3 and Al4, a coarser mesh of k-points may change the gradient by up to a quarter, or by 0.04 × 10²¹ V/m² where it is small.", "The gradients are those of the magnetic state, whose order, uneven filling of the orbitals or slight distortion can give a site a gradient or an asymmetry that the structure's symmetry forbids. Where it makes a site's atoms differ, the largest is given. Vzz runs from −3.98 to −3.83 at Sr4, from +4.13 to +4.36 at Sr5, from +1.65 to +1.75 at Sr7 and from −1.01 to −0.95 at Al3. An NQR line leaves out the hyperfine field of that order, which would split it.", "The remaining notes are on the crystal's structure and ground state.", "The magnetic order is undecided, since the lowest states are too close to rank with confidence. DFT often gives a metal weak moments that the real one lacks, so this one's may not be real."]}, "run_times": {"this_property": ["r²SCAN single point with electric field gradients (50 atoms, 81 k-points, spin-polarised): 9.3 min on 16 vCPUs (Intel Xeon).", "r²SCAN single point with electric field gradients on a coarser k-mesh as a check (50 atoms, 36 k-points, spin-polarised): 6.4 min on 16 vCPUs (Intel Xeon).", "r²SCAN single point, with its SCF unconverged (50 atoms, 4×4×4 k-mesh, spin-polarised): 43 min on 16 vCPUs (AMD EPYC).", "r²SCAN single point (50 atoms, 4×4×4 k-mesh, spin-polarised): 58 min on 32 vCPUs (Intel Xeon).", "Together these used 47 vCPU-hours."]}}